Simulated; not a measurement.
{"formula": "C22H36N2O8S2", "space_group": "P-1", "property": "spin–orbit splittings at the band edges", "method": {"name": "r²SCAN with spin–orbit coupling", "program": "dft", "known_error": "In our tests on 11 semiconductors with no atom heavier than tellurium, r²SCAN's split-off energies were typically 5% under the measured ones (in Carrier and Wei, arXiv:cond-mat/0403409), while its gaps are usually too narrow, and its spin splittings have had only one test against measurement (Sakano et al., arXiv:1205.3005)."}, "notes": ["The bands, and so the gap, were made self-consistent with spin–orbit coupling, with no atom moved.", "The crystal has an inversion, which with time reversal keeps every level twofold, so no band's spins are split.", "Coordinates of k are in the reciprocal axes of the conventional cell.", "The remaining notes are on the crystal's structure and ground state.", "In a crystal of molecules, the gap in r²SCAN+rVV10 was typically 35 to 45% narrower than by G₀W₀ in our tests."], "structure": {"cell": {"a": 5.644, "b": 8.365, "c": 13.565, "alpha": 93.09, "beta": 97.56, "gamma": 106.95}, "sites": [["C", "2i", 0.0257, 0.1677, 0.1037], ["C", "2i", -0.0089, 0.1882, 0.5858], ["C", "2i", 0.0772, 0.0386, 0.0485], ["C", "2i", 0.1437, 0.707, 0.3629], ["C", "2i", 0.1725, 0.2426, 0.1939], ["C", "2i", 0.1635, 0.1268, 0.6595], ["C", "2i", 0.2816, 0.9858, 0.0882], ["C", "2i", 0.2852, 0.4803, 0.9305], ["C", "2i", 0.3744, 0.1887, 0.231], ["C", "2i", 0.4287, 0.0597, 0.1783], ["C", "2i", 0.4612, 0.3758, 0.9216], ["H", "2i", -0.0099, 0.4026, 0.6818], ["H", "2i", 0.0287, 0.3144, 0.4561], ["H", "2i", 0.1283, 0.3405, 0.2363], ["H", "2i", 0.1473, 0.9172, 0.4602], ["H", "2i", 0.0535, 0.0483, 0.7092], ["H", "2i", 0.131, 0.788, 0.9231], ["H", "2i", 0.1323, 0.4145, 0.97], ["H", "2i", 0.259, 0.7837, 0.314], ["H", "2i", 0.2525, 0.2263, 0.4846], ["H", "2i", 0.2668, 0.6632, 0.4165], ["H", "2i", 0.206, 0.5032, 0.8565], ["H", "2i", 0.2656, 0.4006, 0.5527], ["H", "2i", 0.2622, 0.0526, 0.6221], ["H", "2i", 0.3033, 0.2339, 0.7043], ["H", "2i", 0.3289, 0.8866, 0.0482], ["H", "2i", 0.3559, 0.2487, 0.8885], ["H", "2i", 0.3986, 0.5662, 0.1254], ["H", "2i", 0.4126, 0.981, 0.7926], ["O", "2i", 0.1876, 0.7033, 0.658], ["O", "2i", 0.4164, 0.6409, 0.9825], ["O", "2i", 0.4565, 0.1476, 0.4187], ["O", "2i", 0.4944, 0.4307, 0.3734], ["N", "2i", 0.1433, 0.2898, 0.5157], ["S", "2i", 0.4516, 0.727, 0.6502]], "relaxed_in": "r²SCAN+rVV10", "starting_structure": "a measured one from the Crystallography Open Database"}, "values": {"r²SCAN_gap_without_the_coupling_eV": 3.27, "r²SCAN_gap_with_the_coupling_eV": 3.27, "valence_top_at": "zone-boundary point k = (0.5, −0.5, 0)", "conduction_bottom_at": "zone-boundary point k = (0.5, −0.5, 0)", "valence_spin_splitting_meV": 0, "valence_spin_splitting_coefficient_α_eV_Å": 0, "conduction_spin_splitting_meV": 0, "conduction_spin_splitting_coefficient_α_eV_Å": 0}, "ground_state": {"method": "r²SCAN+rVV10", "program": "dft", "energy_above_hull_meV_per_atom": 142, "magnetic_order": "none"}, "notes_on_the_results": {"notes": ["Without the coupling, neither edge is a threefold level that lies clear of the other bands, so no split-off energy is given.", "The remaining notes are on the crystal's structure and ground state.", "Its volume ends 9% smaller and its cell's c ends 6% shorter than in the measured structure from which it began. The calculation leaves out thermal and zero-point expansion."]}, "run_times": {"this_property": ["r²SCAN single point, 2 runs (70 atoms): 6 s (16 k-points) and 15 s (80 k-points) on 16 vCPUs (AMD EPYC).", "r²SCAN single point with band energies, 2 runs (70 atoms, 16 k-points): 18 s (bands at 15 k-points) and 24 s (bands at 53 k-points) on 16 vCPUs (Intel Xeon).", "r²SCAN+SOC single point with band energies (70 atoms, 16 k-points, with a search for the band edges over many further k-points): 24 s on 16 vCPUs (Intel Xeon).", "Together these used 23 vCPU-minutes."]}}